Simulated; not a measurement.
{"formula": "Rb6PuI8", "space_group": "R-3", "property": "orbital make-up of the electronic states", "method": {"name": "r²SCAN+U (U = 1 eV on Pu), with Löwdin's projections of the states", "program": "dft", "known_error": "We haven't tested it with a U on an f shell, and without a U another choice of orbitals often changes a share by 10 to 60% of itself, and typically moves a centre by 0.1 eV, or by 0.3 for an early metal's d and 0.7 for a metal's p."}, "notes": ["The DFT code projects the states on free atoms' orbitals, made orthogonal by Löwdin's method, and our own script averages over energy, so counts and shares are approximate.", "A shell's centre is the mean energy of the middle 80% of its filled states, over all its element's atoms, and its marks are the means around their 10% and 90% points. Its count includes its share of the bonds, so a formally empty shell has one too.", "Energies are from the valence-band top, and states are counted down to −12 eV, or −17 for Rb 4p, Pu 6d and I 5p. A shell may have gaps between its marks, so its centre is a mean and needn't be a level. Weight in a distant band can pull a mark far out, and the centre too.", "The U lowers the filled states of the shell that it acts on and raises the empty ones, so these figures depend on its size.", "In reality the 5f states of Pu are much changed by spin–orbit coupling and by correlation, which are left out, so their figures are only a rough guide.", "The shares of the highest filled and the lowest empty state are means over any states that are degenerate with them. Those within 0.3 eV can differ, since a flatter band nearby can outweigh that state.", "The d shell of Pu is wide enough to take in part of the neighbours' states, so its weight in the filled states can be too high.", "These states are calculated without spin–orbit coupling, which would split I 5p and Rb 4p.", "The remaining notes are on the crystal's structure and ground state.", "In our tests, r²SCAN+U put plutonium's dihalides, Pu₂Cl₅ and Pu₂Br₅ 40 to 110 meV per atom below mixtures of the metal and the trihalide. That is doubtful, since a study of the phase diagram of Pu and PuCl₃ found no lower chloride (Los Alamos report LADC-5728).", "The ground state's two gaps alone don't show whether spin–orbit coupling has inverted the bands.", "With spin–orbit coupling a gap in r²SCAN+U is usually too narrow, unless the bands are inverted, so it needn't be nearer the real one than the gap without.", "r²SCAN+U can choose the wrong magnetic order, or give one to a crystal that really has none."], "caution": "Some of these results are doubtful; see the notes after them.", "values": {"filled_shells": {"Rb 4p": {"electrons_per_atom": 6.0, "centre_eV": -12.96, "lower_mark_eV": -13.1, "upper_mark_eV": -12.8}, "Pu 6d": {"electrons_per_atom": 1.5, "centre_eV": null, "lower_mark_eV": null, "upper_mark_eV": -3.9}, "Pu 5f": {"electrons_per_atom": 6.0, "centre_eV": -0.33, "lower_mark_eV": -0.8, "upper_mark_eV": 0.0}, "I 5p": {"electrons_per_atom": 5.6, "centre_eV": -3.88, "lower_mark_eV": -4.5, "upper_mark_eV": -3.2}}, "shares_within_0.3_eV_of_the_valence_band_top_percent": {"Pu 5f": 97, "I 5p": 2, "the rest": 1}, "shares_within_0.3_eV_of_the_conduction_band_bottom_percent": {"Pu 6d": 5, "I 5p": 3, "the rest": 92}, "shares_of_the_highest_filled_state_percent": {"Pu 5f": 96, "I 5p": 3, "the rest": 1}, "shares_of_the_lowest_empty_state_percent": {"I 5p": 1, "the rest": 99}, "other_spins_edge_below_the_valence_band_top_eV": 3.14, "other_spins_edge_above_the_conduction_band_bottom_eV": 0.11, "top_and_bottom_have_opposite_spins": false}, "structure": {"cell": {"a": 10.816, "c": 21.615}, "sites": [["Rb", "18f", 0.0152, 0.4019, 0.9213], ["Pu", "3a", 0, 0, 0], ["I", "6c", 0, 0, 0.3405], ["I", "18f", 0.0087, 0.2532, 0.0857]], "relaxed_in": "r²SCAN+U (U = 1 eV on Pu)", "starting_structure": "a calculated one from the Alexandria database"}, "ground_state": {"method": "r²SCAN+U", "program": "dft", "energy_above_hull_meV_per_atom": 17, "magnetic_order": "ferromagnetic", "kind_of_order_is_decided_in_this_method": false}, "notes_on_the_results": {"notes": ["Part of Pu 6d lies far down, among the s bands, which pull its lower mark down to −14.2 eV, and can pull its centre too, which comes out at −6.19 eV, so neither is given as a value.", "The highest energy at which Rb 4p holds most of the states is −12.74 eV, and the next band begins 7.60 eV above that.", "The rest of the states lies in shells that aren't named, such as most elements' outer s, or in no orbital, as between the atoms. At the conduction-band bottom it is so large that the named shells are a poor description. Most metals' empty p shells aren't projected on, so their neighbours' counts and shares take in part of that weight.", "The remaining notes are on the crystal's structure and ground state.", "The ground state's moments on plutonium are the spins alone, without the orbital moments that spin–orbit coupling brings. The real moments on plutonium, and their order, may be quite different, or they may vanish.", "The magnetic order is undecided, since the lowest states are too close to rank with confidence. The spins lie 9.5 Å or more apart and hardly couple, so they would be paramagnetic at all but the lowest temperatures.", "The gap depends on the order: in r²SCAN+U and on the same k-points, another state, with opposed spins and no net moment, has a gap that is 0.06 eV wider.", "The electrons with a U may settle in several states, and this is the lowest that a search found in this cell."]}, "run_times": {"this_property": ["r²SCAN+U single point with density of states (15 atoms, 3×3×3 k-mesh, 7×7×7 k-mesh for the density of states, spin-polarised): 74 s on 16 vCPUs (AMD EPYC)."]}}